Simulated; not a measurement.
{"formula": "C8H9BO5", "space_group": "P-1", "property": "relaxed structure and formation energy", "method": {"name": "r²SCAN+rVV10", "program": "dft", "known_error": "On molecular and organic crystals with hydrogen in our tests, none with a Hubbard U, it put 14 formation energies 0.1 eV per atom below their measured enthalpies, and made volumes 5% too small, on average. Its competing phases and elements may have used any of our builds. Put on one zero, their energies agreed within 0.13 meV per atom in nine of ten, but about one magnetic run in fifty ended in another state."}, "notes": ["The hull is built from a list of measured and predicted phases of these elements, in the same method. Most of those were relaxed by a learned potential and then loosely by DFT, which in a few left the potential's cell as it was.", "The formation energy leaves out zero-point energy, which matters with so much hydrogen.", "The cohesive energy is relative to free atoms, and not to free molecules.", "An organic compound can lie far above the hull and still keep, since its bonds change only over high barriers.", "The groups are judged by their atoms' distances, and leave out bonds to metals.", "A label such as C1 counts that element's sites, in the structure's order.", "The formation energy is relative to graphite, H₂ molecules, α-rhombohedral B and O₂ molecules.", "Our list of phases has no other structure of this formula, so none was compared.", "In a crystal of molecules, the gap in r²SCAN+rVV10 was typically 35 to 45% narrower than by G₀W₀ in our tests."], "structure": {"cell": {"a": 4.736, "b": 7.699, "c": 11.956, "alpha": 78.89, "beta": 77.89, "gamma": 76.73}, "sites": [["C", "2i", 0.0698, 0.1325, 0.3411], ["C", "2i", 0.0916, 0.9967, 0.8007], ["C", "2i", 0.1045, 0.8514, 0.743], ["C", "2i", 0.0991, 0.84, 0.2287], ["C", "2i", 0.1652, 0.5731, 0.8655], ["C", "2i", 0.2582, 0.9672, 0.3669], ["C", "2i", 0.268, 0.9937, 0.8897], ["C", "2i", 0.2725, 0.8216, 0.3116], ["H", "2i", 0.0429, 0.4503, 0.1489], ["H", "2i", 0.1056, 0.7284, 0.1847], ["H", "2i", 0.1271, 0.6344, 0.9437], ["H", "2i", 0.2421, 0.3822, 0.5118], ["H", "2i", 0.3149, 0.5836, 0.6325], ["H", "2i", 0.323, 0.4459, 0.8734], ["H", "2i", 0.3955, 0.9521, 0.4315], ["H", "2i", 0.4198, 0.6948, 0.3332], ["H", "2i", 0.4272, 0.1364, 0.0271], ["B", "2i", 0.0591, 0.2913, 0.4078], ["O", "2i", 0.1735, 0.5635, 0.5902], ["O", "2i", 0.2334, 0.1275, 0.9382], ["O", "2i", 0.2797, 0.2844, 0.4655], ["O", "2i", 0.2902, 0.6883, 0.7674], ["O", "2i", 0.4599, 0.846, 0.9139]], "relaxed_in": "r²SCAN+rVV10", "before_relaxation": {"source": "a measured one from the Crystallography Open Database", "space_group": "P-1", "cell": {"a": 4.845, "b": 7.756, "c": 12.106, "alpha": 79.48, "beta": 79.58, "gamma": 76.12}, "sites": [["C", "2i", 0.0714, 0.1368, 0.3403], ["C", "2i", 0.0848, 0.9957, 0.7996], ["C", "2i", 0.1013, 0.8497, 0.7431], ["C", "2i", 0.1083, 0.8444, 0.2295], ["C", "2i", 0.1789, 0.5705, 0.8607], ["C", "2i", 0.262, 0.9742, 0.3659], ["C", "2i", 0.2638, 0.9934, 0.8888], ["C", "2i", 0.281, 0.8292, 0.3115], ["H", "2i", 0.006, 0.456, 0.1564], ["H", "2i", 0.112, 0.745, 0.195], ["H", "2i", 0.139, 0.6265, 0.9288], ["H", "2i", 0.229, 0.369, 0.5008], ["H", "2i", 0.296, 0.597, 0.6192], ["H", "2i", 0.313, 0.46, 0.869], ["H", "2i", 0.378, 0.9602, 0.4239], ["H", "2i", 0.406, 0.717, 0.3314], ["H", "2i", 0.42, 0.138, 0.0276], ["B", "2i", 0.0522, 0.2951, 0.4072], ["O", "2i", 0.1777, 0.5674, 0.5874], ["O", "2i", 0.2234, 0.1306, 0.9366], ["O", "2i", 0.2711, 0.2893, 0.4629], ["O", "2i", 0.2924, 0.6894, 0.7682], ["O", "2i", 0.4585, 0.8496, 0.914]]}}, "values": {"formation_energy_eV_per_atom": -0.587, "energy_above_hull_meV_per_atom": 217, "cohesive_energy_eV_per_atom": 5.08, "band_gap_eV": 3.52, "gap_is_direct": false, "least_direct_gap_eV": 3.55, "density_g_per_cm3": 1.59, "volume_Å3_per_atom": 8.92, "magnetic_order": "none", "covalent_groups_of_non_metals_per_formula_unit": {"C8H9BO5": 1}, "dimensions_of_bonding": 0, "is_polar": false, "nearest_neighbours_Å": {"H–O": 0.97, "C–H": 1.08, "C–O": 1.24, "B–O": 1.35, "C–C": 1.38}, "neighbours": {"C1": "2 C at 1.40 Å (118° apart) and 1 B at 1.57 Å", "C2": "3 C (1 at 1.40, 1 at 1.41 and 1 at 1.48 Å)", "C3": "1 O at 1.38 Å and 2 C at 1.40 and 1.41 Å", "C4, C6 and C8": "1 H at 1.08 Å and 2 C at 1.38 to 1.40 Å (C–C–C 120 to 121°)", "C5": "3 H (2 at 1.09 and 1 at 1.10 Å) and 1 O at 1.44 Å", "C7": "2 O at 1.24 and 1.31 Å (122° apart) and 1 C at 1.48 Å", "H1, H2, H3, H6, H7 and H8": "1 C at 1.08 to 1.10 Å", "H4 and H5": "1 O at 0.97 to 0.98 Å, facing 1 O at 1.76 to 1.91 Å (O–H···O 135 to 178°)", "H9": "1 O at 1.02 Å, facing 1 O at 1.56 Å (O–H···O 174°)", "B": "2 O at 1.35 and 1.38 Å (119° apart) and 1 C at 1.57 Å", "O1 and O3": "1 H at 0.97 to 0.98 Å and 1 B at 1.35 to 1.38 Å", "O2": "1 C at 1.24 Å", "O4": "2 C at 1.38 and 1.44 Å (113° apart)", "O5": "1 H at 1.02 Å and 1 C at 1.31 Å"}, "lowest_mixture_of_other_formulas": [{"formula": "C", "share_of_atoms": 0.326}, {"formula": "H3BO3", "space_group": "P3_2", "share_of_atoms": 0.304, "formation_energy_eV_per_atom": -1.633, "structure_is_from": "the Materials Project"}, {"formula": "H2O", "space_group": "R-3", "share_of_atoms": 0.261, "formation_energy_eV_per_atom": -1.067, "structure_is_from": "the Materials Project"}, {"formula": "CH4", "space_group": "I-43m", "share_of_atoms": 0.109, "formation_energy_eV_per_atom": -0.258, "structure_is_from": "the Materials Project"}], "energy_above_that_mixture_meV_per_atom": 217}, "measured": ["Measured at 100 K: a = 4.845 Å, b = 7.756 Å, c = 12.106 Å, α = 79.48°, β = 79.58° and γ = 76.12° (Acta Crystallographica E, 2008; COD 2219723). The relaxed volume is 4.6% smaller. In the measured cell, the relaxed fractional coordinates put every atom but H within 0.09 Å of its measured place, and every H within 0.21 Å. A measured place of H is often rough, above all where it was found with X-rays, which hardly see H and put it too near the atom that it is bonded to.", "Measured: volume 9.34 Å³/atom (100 K, diffraction)."], "notes_on_the_results": {"notes": ["DFT reaches this structure both by itself and after a learned potential has taken the relaxation's first steps. No distortion of lower symmetry was looked for, except any that an order of spins or orbitals brings, so the crystal may be unstable against one.", "The strongest bonds, judged by their lengths, form separate C₈H₉BO₅ groups, and the shortest contact between those is H–O at 1.56 Å. Between atoms other than H it is O–O at 2.58 Å.", "No moments survive from a start with parallel spins.", "The band gap is indirect, from the zone-boundary point k = (0.5, 0.5, 0.5) to the zone-boundary point k = (0.5, 0, 0). The least direct gap lies at the zone-boundary point k = (0.5, 0, 0.5). Here k is in the reciprocal axes of the conventional cell."]}, "run_times": {"relaxation_and_ground_state": ["The learned potential PET-MAD, first guess at the structure, which DFT may not use (46 atoms): 21 s on 4 vCPUs (Intel Xeon).", "r²SCAN+rVV10 single point, 2 runs (46 atoms, 24 k-points, spin-polarised): 11 to 15 s each on 16 vCPUs (AMD EPYC).", "r²SCAN+rVV10 relaxation, 4 runs (46 atoms): from 8 s (16 k-points, 3 steps) to 29 s (24 k-points, 16 steps) on 16 vCPUs, summing to 72 s.", "r²SCAN+rVV10 single point with band energies, 2 runs (46 atoms, 24 k-points): 12 s (bands at 68 k-points) and 18 s (bands at 115 k-points) on 16 vCPUs (AMD EPYC).", "Together these used 36 vCPU-minutes."]}}